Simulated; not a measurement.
{"property": "hyperfine couplings of a paramagnetic defect, as ESR and ENDOR would see them", "host": "α-quartz SiO₂", "formula": "SiO2", "defect": "Al on a site of Si next to an interstitial Na", "symbol": "Al_Si–Na_i", "charge": 1, "spin_S": "1/2", "method": "Every coupling is calculated by DFT, and not measured, in the plane-wave PAW program VASP 6.6.1 (a patched build), with the tensors as in Szász, Hornos, Marsman and Gali (Phys. Rev. B 88, 075202). Each is under its method's name: the screened hybrid HSE06; DD-PBE0, an unscreened hybrid with a share of 1/ε∞ = 0.417 of exact exchange (with ε∞ from r²SCAN in our DFT code); the meta-GGA r²SCAN; or the GGA PBEsol. With less exact exchange a trapped carrier tends to spread further. The cell has 144 sites, on r²SCAN's lattice from our DFT code, with the Γ point alone, a cutoff of 400 eV and the PAW files Al_GW, Na_pv, O and Si_GW. The starting structure and the spin came from an earlier search over sites, shapes and spins, in r²SCAN and HSE06 in our DFT code. HSE06 relaxed it at that spin, aiming at forces under 0.05 eV/Å. Each method was then made self-consistent at that one structure and spin, from HSE06's orbitals. The contact term includes VASP's perturbative term for the core's polarisation at O, which VASP finds with a GGA's potential in every method. It leaves out the frozen core's polarisation at Al, Na and Si. The calculation is scalar-relativistic, with no spin–orbit coupling, and so has no g shift and no orbital term. It has no vibrations either. Nuclear spins, moments and abundances are from EasySpin's table, after Stone (IAEA INDC(NDS)-0658 and 0650).", "lab_check": "For nuclei other than transition-metal guests' own, the method passed its check against 73 measured couplings of 45 centres: HSE06's median error in a coupling's size was 7%, with 65 within 30%. DD-PBE0's was 7%, r²SCAN's 10% and PBEsol's 19%. HSE06's median error in 16 measured quadrupole couplings' sizes was 8%, and 58 of 71 centres had the point group of their source's model. Signs weren't checked, and many of the measured values were read from abstracts or from others' tables. Another 8 measured centres have no finished calculation.", "known_error": "In tests in HSE06 on a few centres, the largest coupling of the atom with the most spin changed by up to 7% in a cell twice as large (5 centres, in SiC, AlN, Si₃N₄ and HfO₂), by up to 3% with a higher cutoff and finer grids (9 centres), and by under 1% when relaxed further (10). In the first two of those tests, weaker couplings changed by up to 11% and 6%. All of those were at the Γ point. For five more centres in smaller cells of InGaZnO₄, In₂O₃ and ZnO, three of them at a mean-value point, the higher cutoff and finer grids changed none by over 4%. In narrower gaps the spin reaches further, and the errors are larger: for Se⁺ in Si, in PBEsol, 512 sites on a mesh changed the nearest Si's coupling by about 20%, and a weaker one by over a factor of two. Each PAW file was tested on a few small radicals or free ions, against all-electron X2C in PySCF in the same functional, with the coupling's operator by our own code. Each isotope below has VASP's error in a for the worst test with s-like spin, and for the worst with pure p or d spin, whose a comes from polarisation alone, where there was such a test. Those errors are percentages of the all-electron HSE06 value, and a positive one lies on the side away from zero. With p or d spin, much of r²SCAN's and PBEsol's difference from HSE06 in a is this error in the core's treatment, so b and the atoms' spins compare the functionals more fairly. The field gradients weren't tested in that way. Quadrupole couplings of B, Zn, Ga, Ge and In may be somewhat off. Searching 61 defects again, with three times the random moves, found a lower state at 7 of their 183 stable charges (4%).", "definitions": "Couplings are for H = S·A·I, with the state's whole spin S, and include the sign of the isotope's magnetic moment. The isotropic part a is the contact term. The axial part b is half of the dipolar principal value of largest size, so an axial tensor has a + 2b along its axis and a − b across it. At g = 2, 28.0 MHz splits a line by 1 mT. Vzz is the electric field gradient's principal value of largest size, and η is |Vxx − Vyy|/|Vzz|. In the methods other than HSE06, b and Vzz are from the principal values whose axes lie nearest to HSE06's. An atom's spin is the net spin, in electrons, of all the space that is nearer to it than to any other atom, so a vacancy's is shared among its neighbours. The parts by angular momentum are those within its PAW sphere, which misses much of a diffuse orbital and can take in some of a neighbour's. Places are in Å from the defect's middle. They and the axes are in the Cartesian frame of the primitive cell below. A small v is a vacancy.", "notes": ["DD-PBE0 gathers the spin more tightly, and has a force of 1.1 eV/Å at this structure. In a host that screens so weakly HSE06 can still spread a hole too far.", "The quadrupole coupling of Al may be somewhat too small, through its PAW file."], "structure_in_HSE06": {"in_words": "One Al lies on a 4-fold site of Si, with 4 O at 1.68 to 1.81 Å. One Na lies between the sites, with 6 O at 2.18 to 2.55 Å. Those two atoms are 3.22 Å apart.", "atoms_as_element_x_y_z_spin": ["Al -0.56 -0.83 1.26 -0.01", "Na 0.56 0.83 -1.26 0.00", "O -1.46 -1.44 2.55 0.01", "O -1.05 0.56 0.40 0.00", "O -0.03 -1.94 0.05 0.26", "O 1.13 -0.60 1.83 0.64", "O 2.46 -0.23 -1.20 0.00", "O -1.30 1.88 -1.78 0.00"]}, "spin_on_all_atoms_by_element": {"HSE06": {"Al": -0.01, "Na": 0.0, "O": 1.02, "Si": -0.01}, "DD-PBE0": {"Al": -0.01, "Na": 0.0, "O": 1.02, "Si": -0.01}, "r²SCAN": {"Al": -0.01, "Na": 0.0, "O": 1.03, "Si": -0.01}, "PBEsol": {"Al": -0.01, "Na": 0.0, "O": 1.02, "Si": -0.01}}, "isotopes": {"²⁷Al": {"I": "5/2", "γ/2π_MHz/T": 11.103, "Q_barn": 0.1466, "natural_abundance_percent": 100.0, "tests_on_radicals": {"with s-like spin": {"all_electron_a_in_HSE06_MHz": 640, "VASP's_error_percent": {"HSE06": -1, "r²SCAN": -5, "PBEsol": 0}}, "with pure p spin": {"all_electron_a_in_HSE06_MHz": -118, "VASP's_error_percent": {"HSE06": 4, "r²SCAN": 11, "PBEsol": -4}}, "VASP's_error_in_b_in_HSE06_percent": 0}}, "²³Na": {"I": "3/2", "γ/2π_MHz/T": 11.269, "Q_barn": 0.104, "natural_abundance_percent": 100.0, "tests_on_radicals": {"with s-like spin": {"all_electron_a_in_HSE06_MHz": 877, "VASP's_error_percent": {"HSE06": -3, "r²SCAN": -13, "PBEsol": -3}}}}, "¹⁷O": {"I": "5/2", "γ/2π_MHz/T": -5.774, "Q_barn": -0.0256, "natural_abundance_percent": 0.038, "tests_on_radicals": {"with s-like spin": {"all_electron_a_in_HSE06_MHz": -275, "VASP's_error_percent": {"HSE06": 3, "r²SCAN": 15, "PBEsol": 6}}, "with pure p spin": {"all_electron_a_in_HSE06_MHz": -58.8, "VASP's_error_percent": {"HSE06": 5, "r²SCAN": 69, "PBEsol": 19}}, "VASP's_error_in_b_in_HSE06_percent": 2}}, "²⁹Si": {"I": "1/2", "γ/2π_MHz/T": -8.465, "natural_abundance_percent": 4.6832, "tests_on_radicals": {"with s-like spin": {"all_electron_a_in_HSE06_MHz": -416, "VASP's_error_percent": {"HSE06": 1, "r²SCAN": -5, "PBEsol": 2}}, "with pure p spin": {"all_electron_a_in_HSE06_MHz": -145, "VASP's_error_percent": {"HSE06": 3, "r²SCAN": -15, "PBEsol": 8}}, "VASP's_error_in_b_in_HSE06_percent": -1}}}, "about_the_shells": "No symmetry was imposed on the runs. The approximate point group has those of the crystal's operations that keep the nearby atoms within 0.07 Å (0.2 Å in a flexible network, if its bonds match), and the main spins and their couplings within 15%, in HSE06 or on a mesh if one was run. Spins and tensors are averaged over it, since the supercell and its k-point often have less symmetry than the defect. Where they split like nuclei by more than that, the group found is too low. A shell is the nuclei of one element that lie about as far from the defect's middle and whose principal values match within about 5% of the largest, by symmetry or by chance. Its values are their mean, and its place, neighbours and axis are those of one of them. Only the defect's own atoms, those with the most spin and the most strongly coupled are given, and none that lies nearly as close to the defect's image in the next cell. The values are for one frozen structure, whose spin can be gathered on fewer atoms than ESR finds. A real centre that hops or tunnels between like distortions shows their average, and one on another of the host's sites may differ.", "approximate_point_group": "C1", "shells": [{"nucleus": "²⁷Al", "count": 1, "role": "the defect's own", "place_Å": "-0.56 -0.83 1.26", "from_the_nearest_atom_with_the_most_spin_Å": 1.81, "neighbours": "4 O at 1.68 to 1.81 Å", "spin_on_each_atom": {"HSE06": -0.013, "DD-PBE0": -0.013, "r²SCAN": -0.012, "PBEsol": -0.008}, "spin_in_its_sphere_in_HSE06": {"s": -0.003, "p": -0.007, "d": -0.003}, "isotropic_a_MHz": {"HSE06": -28.4, "DD-PBE0": -30.4, "r²SCAN": -25.8, "PBEsol": -20.5}, "axial_b_MHz": {"HSE06": 0.68, "DD-PBE0": 0.98, "r²SCAN": 0.39, "PBEsol": 0.38}, "principal_values_in_HSE06_MHz": [-29.4, -28.7, -27.0], "axis_of_b_in_HSE06": "0.78 0.32 0.54", "quadrupole_coupling_eQVzz/h_MHz": {"HSE06": 13.0, "DD-PBE0": 14.0, "r²SCAN": 11.9, "PBEsol": 11.6}, "η_in_HSE06": 0.77}, {"nucleus": "²³Na", "count": 1, "role": "the defect's own", "place_Å": "0.56 0.83 -1.26", "from_the_nearest_atom_with_the_most_spin_Å": 3.45, "neighbours": "6 O at 2.18 to 2.55 Å", "spin_on_each_atom": {"HSE06": 0.0, "DD-PBE0": 0.0, "r²SCAN": 0.0, "PBEsol": 0.0}, "isotropic_a_MHz": {"HSE06": -0.01, "DD-PBE0": 0.01, "r²SCAN": -0.06, "PBEsol": -0.14}, "axial_b_MHz": {"HSE06": 0.36, "DD-PBE0": 0.4, "r²SCAN": 0.33, "PBEsol": 0.29}, "principal_values_in_HSE06_MHz": [0.72, -0.47, -0.29], "axis_of_b_in_HSE06": "0.06 -0.60 0.80", "quadrupole_coupling_eQVzz/h_MHz": {"HSE06": -5.46, "DD-PBE0": -5.37, "r²SCAN": -5.31, "PBEsol": -5.08}, "η_in_HSE06": 0.56}, {"nucleus": "¹⁷O", "count": 1, "role": "the one with the most spin in HSE06", "place_Å": "1.13 -0.60 1.83", "neighbours": "1 Si at 1.68 Å and 1 Al at 1.81 Å", "spin_on_each_atom": {"HSE06": 0.645, "DD-PBE0": 0.785, "r²SCAN": 0.533, "PBEsol": 0.442}, "spin_in_its_sphere_in_HSE06": {"s": 0.01, "p": 0.532}, "isotropic_a_MHz": {"HSE06": -42.6, "DD-PBE0": -60.4, "r²SCAN": -65.4, "PBEsol": -18.4}, "core's_part_of_a_in_HSE06_MHz": 84.8, "axial_b_MHz": {"HSE06": -101, "DD-PBE0": -121, "r²SCAN": -84.0, "PBEsol": -67.5}, "principal_values_in_HSE06_MHz": [-245, 58.7, 58.3], "axis_of_b_in_HSE06": "-0.11 0.75 0.65", "quadrupole_coupling_eQVzz/h_MHz": {"HSE06": -10.1, "DD-PBE0": -13.0, "r²SCAN": -7.71, "PBEsol": -5.58}, "η_in_HSE06": 0.71}, {"nucleus": "¹⁷O", "count": 1, "place_Å": "-0.03 -1.94 0.05", "from_the_nearest_atom_with_the_most_spin_Å": 2.52, "neighbours": "1 Si at 1.61 Å and 1 Al at 1.72 Å", "spin_on_each_atom": {"HSE06": 0.258, "DD-PBE0": 0.17, "r²SCAN": 0.265, "PBEsol": 0.249}, "spin_in_its_sphere_in_HSE06": {"s": 0.005, "p": 0.223}, "isotropic_a_MHz": {"HSE06": -20.6, "DD-PBE0": -22.9, "r²SCAN": -30.9, "PBEsol": -9.12}, "core's_part_of_a_in_HSE06_MHz": 36.0, "axial_b_MHz": {"HSE06": -43.0, "DD-PBE0": -30.1, "r²SCAN": -43.0, "PBEsol": -38.7}, "principal_values_in_HSE06_MHz": [-107, 22.8, 22.0], "axis_of_b_in_HSE06": "0.79 0.25 0.57", "quadrupole_coupling_eQVzz/h_MHz": {"HSE06": 4.89, "DD-PBE0": 3.99, "r²SCAN": 4.65, "PBEsol": 4.41}, "η_in_HSE06": 0.39}, {"nucleus": "¹⁷O", "count": 1, "place_Å": "2.14 -0.13 4.15", "from_the_nearest_atom_with_the_most_spin_Å": 2.57, "neighbours": "2 Si at 1.60 to 1.63 Å", "spin_on_each_atom": {"HSE06": 0.06, "DD-PBE0": 0.043, "r²SCAN": 0.077, "PBEsol": 0.082}, "spin_in_its_sphere_in_HSE06": {"s": 0.002, "p": 0.055}, "isotropic_a_MHz": {"HSE06": -10.7, "DD-PBE0": -12.6, "r²SCAN": -13.6, "PBEsol": -6.58}, "core's_part_of_a_in_HSE06_MHz": 8.98, "axial_b_MHz": {"HSE06": -11.0, "DD-PBE0": -8.56, "r²SCAN": -13.5, "PBEsol": -13.4}, "principal_values_in_HSE06_MHz": [-32.8, 0.4, 0.3], "axis_of_b_in_HSE06": "0.52 -0.38 0.76", "quadrupole_coupling_eQVzz/h_MHz": {"HSE06": -5.11, "DD-PBE0": -5.4, "r²SCAN": -4.65, "PBEsol": -4.55}, "η_in_HSE06": 0.21}, {"nucleus": "²⁹Si", "count": 1, "place_Å": "2.09 -1.28 3.03", "from_the_nearest_atom_with_the_most_spin_Å": 1.68, "neighbours": "4 O at 1.59 to 1.68 Å", "spin_on_each_atom": {"HSE06": -0.008, "DD-PBE0": -0.008, "r²SCAN": -0.01, "PBEsol": -0.006}, "spin_in_its_sphere_in_HSE06": {"s": -0.003, "p": -0.007, "d": -0.002}, "isotropic_a_MHz": {"HSE06": 24.4, "DD-PBE0": 28.4, "r²SCAN": 24.1, "PBEsol": 19.2}, "axial_b_MHz": {"HSE06": -0.65, "DD-PBE0": -0.65, "r²SCAN": -0.43, "PBEsol": -0.47}, "principal_values_in_HSE06_MHz": [25.4, 24.7, 23.1], "axis_of_b_in_HSE06": "0.56 -0.44 0.70"}, {"nucleus": "²⁹Si", "count": 1, "place_Å": "0.74 -3.21 -0.57", "from_the_nearest_atom_with_the_most_spin_Å": 3.57, "neighbours": "4 O at 1.60 to 1.62 Å", "spin_on_each_atom": {"HSE06": -0.001, "DD-PBE0": -0.001, "r²SCAN": -0.002, "PBEsol": 0.0}, "spin_in_its_sphere_in_HSE06": {"s": -0.001, "p": -0.002, "d": 0.001}, "isotropic_a_MHz": {"HSE06": 10.4, "DD-PBE0": 7.8, "r²SCAN": 12.2, "PBEsol": 10.2}, "axial_b_MHz": {"HSE06": -0.4, "DD-PBE0": -0.29, "r²SCAN": -0.39, "PBEsol": -0.46}, "principal_values_in_HSE06_MHz": [11.1, 10.4, 9.59]}, {"nucleus": "¹⁷O", "count": 1, "place_Å": "-0.29 -4.28 -1.18", "from_the_nearest_atom_with_the_most_spin_Å": 4.97, "neighbours": "2 Si at 1.61 to 1.62 Å", "spin_on_each_atom": {"HSE06": 0.01, "DD-PBE0": 0.004, "r²SCAN": 0.02, "PBEsol": 0.026}, "spin_in_its_sphere_in_HSE06": {"s": 0.001, "p": 0.009}, "isotropic_a_MHz": {"HSE06": -3.71, "DD-PBE0": -2.27, "r²SCAN": -5.76, "PBEsol": -4.47}, "core's_part_of_a_in_HSE06_MHz": 1.48, "axial_b_MHz": {"HSE06": -1.91, "DD-PBE0": -0.85, "r²SCAN": -3.46, "PBEsol": -4.2}, "principal_values_in_HSE06_MHz": [-7.53, -1.89, -1.72], "axis_of_b_in_HSE06": "-0.49 0.86 0.15", "quadrupole_coupling_eQVzz/h_MHz": {"HSE06": -5.4, "DD-PBE0": -5.49, "r²SCAN": -5.06, "PBEsol": -4.96}, "η_in_HSE06": 0.22}], "agreement_between_methods": {"about": "Each is against HSE06. The overlap is 1 − Σ|s − s′|/Σ(|s| + |s′|) over all atoms, and is 1 where their spins are the same. The counts and the mean are over the shells above that have a principal value of 5 MHz or more in HSE06, and the mean is of the changes' sizes, in the principal value whose axis lies nearest to that of HSE06's largest.", "DD-PBE0": {"overlap_of_the_atoms'_spins": 0.87, "shells_with_the_same_sign_of_a": "7 of 7", "same_strongest_shell": true, "mean_change_in_the_largest_principal_value_percent": 22}, "r²SCAN": {"overlap_of_the_atoms'_spins": 0.89, "shells_with_the_same_sign_of_a": "7 of 7", "same_strongest_shell": true, "mean_change_in_the_largest_principal_value_percent": 19}, "PBEsol": {"overlap_of_the_atoms'_spins": 0.8, "shells_with_the_same_sign_of_a": "7 of 7", "same_strongest_shell": true, "mean_change_in_the_largest_principal_value_percent": 26}}, "host_crystal": {"space_group": "P3_221", "primitive_cell_Å": ["4.9192 0.0000 0.0000", "-2.4596 4.2602 0.0000", "0.0000 0.0000 5.4160"], "supercell_matrix": [[-2, 1, 0], [-2, -3, 0], [2, 1, 2]], "nearest_image_Å": 13}, "run_times": ["a rough start in PBEsol or PBEsol+U, an HSE06 relaxation, and the couplings in HSE06 and then in the three other methods, in VASP (145 atoms): 4,302 s on 16 vCPUs (AMD EPYC)."]}